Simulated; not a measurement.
{"material": "V₂AlC on α-Ga₂O₃(0001)", "family": "contacts to zinc oxide and gallium oxide", "design": {"semiconductor": "alpha-Ga2O3", "face": "(0001)", "contact": "V2AlC"}, "name": "V₂AlC on α-Ga₂O₃(0001)", "semiconductor": "alpha-Ga2O3", "semiconductor_face": "(0001)", "contact": "V2AlC", "contact_structure": "MAX phase", "contact_space_group": "P6_3/mmc", "spin": "none, so any magnetic order is left out", "terminating_element": null, "segregated_element": null, "method": "Periodic cells of alternating semiconductor and contact, each with two interfaces and its own orientation of the contact, which takes the strain. The learned potential PET-MAD chose each cell's endings and arrangement. Our DFT code then relaxed all but the semiconductor's middle in r²SCAN (PAW, 480 eV). A barrier joins r²SCAN's Fermi level to the bulk's HSE06 band edges through the electrostatic potential in that middle, with spin–orbit coupling in the valence edge. It and the interface energy are means of the cell's two interfaces. The interface energy is against the bulk semiconductor and the strained contact, whose strain energy is the learned potential's, at the chemical potentials given, which are in the middle of any range that is left free, and against the pure element for any added atoms. That with no reservoir has each cell at the potentials that favour it least, of those that the two crystals allow. A relaxation has settled once its forces are under 0.12 eV/Å and the next step promises under 0.03 eV, or once they are under 0.35 eV/Å and two steps have gained under 0.03 eV.", "check_against_measurements": {"summary": "This method failed its comparison with measurements on such contacts. Against published electron barriers of 28 contacts on ZnO and β-Ga₂O₃, it was 0.57 eV off (root mean square), and 0.28 eV too low on average. The difference between two contacts was 0.75 eV off, which is worse than the 0.25 eV of predicting none, as it makes barriers vary with the metal far more than measured ones do. Compounds and interface energies are unchecked. That comparison came before the search was made to favour stoichiometric faces, and a rerun of most of its cases was still worse than predicting none. The calculated gaps of ZnO and β-Ga₂O₃ are only 2.50 and 4.19 eV, against a measured 3.35 (as quoted in Allen's thesis, University of Canterbury, 2008) and 4.88 (as quoted by Mock et al., Physical Review B 96, 245205, 2017), so hole barriers are probably too low. So these values are this method's, and aren't known to be a real contact's.", "properties": {}}, "notes": ["every interface is clean and at 0 K; the search lets the outer 3 to 4 Å of each crystal mix, which for a reactive metal can take up most or all of the contact, as that may be only 11 Å thick", "the search is short and can miss the lowest arrangement, and the barriers have no image lowering or band bending", "the k-mesh is shifted to leave out the zone's centre, so states at a band's very edge aren't sampled; a negative barrier means that the Fermi level lies in the band, and its size is rough", "VASP supplied the band edges' small steps from the k-mesh to the true extrema, and the spin–orbit shift", "in choosing the cells, any more or less O than a stoichiometric face has was priced at whichever end of the semiconductor's range of chemical potentials favours it least"], "caution": "Some of these results are doubtful; see the notes after them.", "electron_barrier_eV": 0.78, "hole_barrier_eV": 3.84, "hse06_band_gap_eV": 4.62, "interface_energy_J_per_m2": -2.92, "interface_energy_with_no_reservoir_J_per_m2": 0.12, "values_are": "means over the cells", "cells_without_a_result": 0, "barrier_standard_error_eV": 0.27, "barrier_standard_error_is": "from the 0.27 eV by which such a contact's cells usually scatter", "chemical_potentials_against_the_elements_eV": {"Ga": -2.59, "O": -1.72, "V": -0.41, "Al": -0.82, "C": -0.82}, "cells": [{"contact_face": "(0001)", "contact_strains_percent": [-0.2, -0.2], "area_angstrom2": 43.0, "formula": "C18Al17Ga34O60V36", "electron_barrier_eV": 0.78, "hole_barrier_eV": 3.84, "interface_energy_J_per_m2": -2.92, "rough_electron_barriers_at_the_semiconductors_upper_and_lower_faces_from_the_field_in_its_middle_eV": [0.7, 0.86], "depth_of_the_deepest_atom_whose_bonding_differs_from_the_bulks_angstrom": 3.7, "k_mesh": [6, 4, 1], "largest_force_eV_per_angstrom": 0.117, "relaxation_settled": true, "thickest_mixed_layer_angstrom": 1.6, "contact_atoms": 71, "contact_atoms_over_3.6_angstrom_from_the_semiconductors": 39, "structure_from_the_learned_potential": {"lattice_angstrom": [[4.984, 0.0, 0.0], [0.0, 8.633, 0.0], [-2.172, -1.268, 40.662]], "species": ["V", "V", "V", "V", "V", "V", "C", "C", "C", "C", "C", "C", "V", "V", "V", "V", "V", "V", "O", "O", "O", "O", "O", "Ga", "Ga", "Ga", "O", "O", "O", "O", "O", "O", "Ga", "Ga", "Ga", "Ga", "O", "O", "O", "O", "O", "O", "Ga", "Ga", "Ga", "Ga", "O", "O", "O", "O", "O", "O", "Ga", "Ga", "Ga", "Ga", "O", "O", "O", "O", "O", "O", "Ga", "Ga", "Ga", "Ga", "O", "O", "O", "O", "O", "O", "Ga", "Ga", "Ga", "Ga", "O", "O", "O", "O", "O", "O", "Ga", "Ga", "Ga", "Ga", "O", "O", "O", "O", "O", "O", "Ga", "Ga", "Ga", "Ga", "O", "O", "O", "O", "O", "O", "Ga", "Ga", "Ga", "O", "O", "O", "O", "O", "O", "Al", "Al", "Al", "Al", "Al", "O", "V", "V", "V", "V", "V", "V", "C", "C", "C", "C", "C", "C", "V", "V", "V", "V", "V", "V", "Al", "Al", "Al", "Al", "Al", "Al", "V", "V", "V", "V", "V", "V", "C", "C", "C", "C", "C", "C", "V", "V", "V", "V", "V", "V", "Al", "Al", "Al", "Al", "Al", "Al"], "cartesian_positions_angstrom": [[0.003, 8.624, -14.857], [2.525, 4.312, -14.851], [0.001, 2.877, -14.844], [2.493, 1.434, -14.842], [2.529, 7.184, -14.842], [0.035, 5.748, -14.816], [4.169, 1.441, -13.803], [1.676, 8.611, -13.792], [1.667, 2.882, -13.79], [4.175, 7.179, -13.757], [4.178, 4.319, -13.756], [1.688, 5.749, -13.745], [0.836, 7.268, -12.604], [0.898, 4.262, -12.593], [3.285, 5.711, -12.593], [3.382, 0.047, -12.586], [0.864, 1.396, -12.58], [3.308, 2.874, -12.573], [2.509, 1.433, -11.556], [0.023, 0.005, -11.523], [2.503, 4.305, -11.511], [0.022, 2.851, -11.427], [2.502, 7.208, -11.424], [0.016, 5.712, -10.334], [2.497, 7.331, -9.536], [0.035, 2.738, -9.525], [1.537, 5.77, -9.092], [4.246, 4.424, -9.08], [4.262, 7.039, -9.071], [1.752, 2.836, -8.952], [4.047, 1.349, -8.941], [1.648, 0.132, -8.927], [2.497, 4.325, -8.15], [4.989, -0.002, -8.062], [2.495, 1.461, -7.741], [4.981, 5.745, -7.479], [3.222, 5.653, -6.815], [3.27, 3.026, -6.77], [3.464, 8.618, -6.755], [0.972, 4.326, -6.743], [0.76, 7.29, -6.737], [0.794, 1.312, -6.701], [-0.0, 2.858, -5.904], [2.495, 7.216, -5.878], [4.982, 0.019, -5.292], [2.493, 4.296, -5.304], [1.735, 8.497, -4.483], [4.219, 1.575, -4.487], [1.51, 2.877, -4.488], [4.231, 4.199, -4.509], [1.743, 5.878, -4.507], [4.012, 7.193, -4.502], [2.492, 1.439, -3.657], [0.0, 5.755, -3.657], [0.0, 2.878, -3.064], [2.492, 7.194, -3.064], [0.757, 4.445, -2.24], [3.249, 2.75, -2.24], [0.979, 1.439, -2.24], [3.249, 0.128, -2.24], [0.757, 7.066, -2.24], [3.471, 5.755, -2.24], [2.492, 4.316, -1.417], [0.0, 0.0, -1.417], [2.492, 1.439, -0.823], [0.0, 5.755, -0.823], [4.228, 1.311, 0.0], [1.736, 3.006, 0.0], [4.005, 4.316, 0.0], [1.736, 5.627, 0.0], [4.228, 7.322, 0.0], [1.513, 8.633, 0.0], [0.0, 2.878, 0.823], [2.492, 7.194, 0.823], [2.492, 4.316, 1.417], [4.984, 8.633, 1.417], [3.249, 5.884, 2.24], [0.757, 4.188, 2.24], [3.471, 2.878, 2.24], [0.757, 1.567, 2.24], [3.249, 8.505, 2.24], [0.979, 7.194, 2.24], [0.0, 5.755, 3.064], [2.492, 1.439, 3.064], [0.0, 2.878, 3.657], [2.492, 7.194, 3.657], [1.717, 2.724, 4.543], [4.199, 4.442, 4.477], [1.515, 5.799, 4.506], [4.219, 7.099, 4.468], [1.788, 0.143, 4.542], [4.022, 1.418, 4.535], [2.493, 4.307, 5.49], [5.023, 8.623, 5.126], [-0.011, 5.799, 5.818], [2.45, 1.439, 5.982], [3.224, 2.938, 6.728], [0.976, 4.493, 6.71], [3.346, 5.648, 6.687], [0.706, 7.447, 6.737], [0.714, 1.495, 6.956], [3.256, 8.587, 6.978], [4.891, 3.2, 7.383], [2.382, 6.93, 7.484], [4.863, 0.131, 7.928], [4.669, 4.093, 9.094], [1.819, 6.161, 9.166], [4.527, 7.641, 9.399], [4.537, 1.535, 9.505], [2.098, 3.066, 9.516], [1.983, 0.201, 9.591], [1.222, 4.606, 9.794], [3.746, 3.073, 10.226], [1.098, 7.37, 10.287], [1.225, 1.682, 10.366], [3.62, 0.17, 10.43], [3.638, 5.916, 11.497], [0.271, 5.92, 12.592], [2.868, 4.559, 12.615], [2.855, 7.291, 12.648], [0.344, 3.05, 12.658], [2.833, 1.615, 12.68], [0.352, 0.161, 12.693], [2.004, 5.919, 13.769], [4.49, 4.487, 13.76], [2.005, 0.169, 13.763], [4.494, 7.355, 13.773], [1.997, 3.052, 13.746], [4.497, 1.611, 13.758], [1.177, 4.488, 14.862], [3.655, 3.052, 14.873], [1.179, 7.35, 14.874], [3.674, 5.919, 14.914], [1.168, 1.615, 14.885], [3.656, 0.167, 14.881], [2.829, 4.483, 17.052], [0.339, 3.051, 17.054], [2.832, 7.362, 17.054], [0.347, 5.921, 17.054], [2.834, 1.609, 17.057], [0.342, 0.165, 17.057], [1.17, 4.484, 19.23], [3.662, 3.045, 19.229], [1.17, 7.362, 19.23], [3.663, 5.923, 19.226], [1.169, 1.607, 19.229], [3.662, 0.168, 19.229], [2.002, 5.924, 20.357], [4.494, 4.486, 20.357], [2.001, 0.169, 20.359], [4.493, 7.362, 20.358], [2.001, 3.046, 20.358], [4.493, 1.608, 20.359], [2.834, 4.486, 21.487], [0.341, 3.048, 21.49], [2.833, 7.362, 21.489], [0.341, 5.924, 21.489], [2.832, 1.609, 21.489], [0.339, 0.169, 21.488], [1.18, 4.486, 23.659], [3.662, 3.049, 23.659], [1.165, 7.363, 23.656], [3.665, 5.919, 23.659], [1.168, 1.606, 23.656], [3.658, 0.17, 23.656]]}, "structure_relaxed_in_r2scan": {"lattice_angstrom": [[4.984, 0.0, 0.0], [0.0, 8.633, 0.0], [-2.191, -1.31, 40.595]], "species": ["V", "V", "V", "V", "V", "V", "C", "C", "C", "C", "C", "C", "V", "V", "V", "V", "V", "V", "O", "O", "O", "O", "O", "Ga", "Ga", "Ga", "O", "O", "O", "O", "O", "O", "Ga", "Ga", "Ga", "Ga", "O", "O", "O", "O", "O", "O", "Ga", "Ga", "Ga", "Ga", "O", "O", "O", "O", "O", "O", "Ga", "Ga", "Ga", "Ga", "O", "O", "O", "O", "O", "O", "Ga", "Ga", "Ga", "Ga", "O", "O", "O", "O", "O", "O", "Ga", "Ga", "Ga", "Ga", "O", "O", "O", "O", "O", "O", "Ga", "Ga", "Ga", "Ga", "O", "O", "O", "O", "O", "O", "Ga", "Ga", "Ga", "Ga", "O", "O", "O", "O", "O", "O", "Ga", "Ga", "Ga", "O", "O", "O", "O", "O", "O", "Al", "Al", "Al", "Al", "Al", "O", "V", "V", "V", "V", "V", "V", "C", "C", "C", "C", "C", "C", "V", "V", "V", "V", "V", "V", "Al", "Al", "Al", "Al", "Al", "Al", "V", "V", "V", "V", "V", "V", "C", "C", "C", "C", "C", "C", "V", "V", "V", "V", "V", "V", "Al", "Al", "Al", "Al", "Al", "Al"], "cartesian_positions_angstrom": [[0.011, 8.622, -14.852], [2.526, 4.313, -14.845], [0.01, 2.867, -14.829], [2.502, 1.433, -14.827], [2.531, 7.185, -14.831], [0.029, 5.743, -14.798], [4.173, 1.436, -13.788], [1.685, 8.61, -13.799], [1.672, 2.88, -13.796], [4.183, 7.171, -13.742], [4.185, 4.323, -13.734], [1.676, 5.747, -13.749], [0.864, 7.281, -12.619], [0.922, 4.24, -12.607], [3.259, 5.718, -12.595], [3.37, 0.04, -12.602], [0.876, 1.39, -12.592], [3.295, 2.868, -12.591], [2.508, 1.429, -11.549], [0.018, 0.0, -11.526], [2.515, 4.306, -11.497], [0.023, 2.848, -11.41], [2.504, 7.21, -11.389], [0.009, 5.718, -10.356], [2.495, 7.326, -9.536], [0.029, 2.742, -9.55], [1.52, 5.775, -9.046], [4.253, 4.432, -9.041], [4.252, 7.036, -9.025], [1.73, 2.839, -8.91], [4.056, 1.364, -8.901], [1.656, 0.119, -8.887], [2.501, 4.331, -8.15], [4.985, -0.009, -8.058], [2.491, 1.463, -7.74], [4.985, 5.745, -7.503], [3.231, 5.65, -6.783], [3.262, 3.023, -6.743], [3.467, 8.625, -6.728], [0.973, 4.338, -6.712], [0.749, 7.287, -6.702], [0.793, 1.307, -6.679], [0.003, 2.862, -5.91], [2.494, 7.215, -5.88], [4.982, 0.021, -5.293], [2.495, 4.3, -5.311], [1.73, 8.495, -4.464], [4.22, 1.577, -4.472], [1.512, 2.884, -4.471], [4.228, 4.196, -4.49], [1.744, 5.879, -4.489], [4.011, 7.197, -4.481], [2.492, 1.439, -3.657], [0.0, 5.755, -3.657], [0.0, 2.878, -3.064], [2.492, 7.194, -3.064], [0.757, 4.445, -2.24], [3.249, 2.75, -2.24], [0.979, 1.439, -2.24], [3.249, 0.128, -2.24], [0.757, 7.066, -2.24], [3.471, 5.755, -2.24], [2.492, 4.316, -1.417], [0.0, 0.0, -1.417], [2.492, 1.439, -0.823], [0.0, 5.755, -0.823], [4.228, 1.311, 0.0], [1.736, 3.006, 0.0], [4.005, 4.316, 0.0], [1.736, 5.627, 0.0], [4.228, 7.322, 0.0], [1.513, 8.633, 0.0], [0.0, 2.878, 0.823], [2.492, 7.194, 0.823], [2.492, 4.316, 1.417], [4.984, 8.633, 1.417], [3.249, 5.884, 2.24], [0.757, 4.188, 2.24], [3.471, 2.878, 2.24], [0.757, 1.567, 2.24], [3.249, 8.505, 2.24], [0.979, 7.194, 2.24], [0.0, 5.755, 3.064], [2.492, 1.439, 3.064], [0.0, 2.878, 3.657], [2.492, 7.194, 3.657], [1.728, 2.731, 4.503], [4.204, 4.45, 4.452], [1.516, 5.786, 4.479], [4.233, 7.108, 4.45], [1.765, 0.14, 4.513], [4.021, 1.405, 4.486], [2.505, 4.309, 5.486], [5.012, 8.63, 5.185], [0.005, 5.807, 5.826], [2.465, 1.429, 5.944], [3.247, 2.926, 6.676], [0.967, 4.452, 6.659], [3.345, 5.666, 6.664], [0.756, 7.425, 6.742], [0.721, 1.462, 6.864], [3.33, 8.584, 6.893], [4.898, 3.172, 7.391], [2.431, 6.936, 7.552], [4.908, 0.123, 7.936], [4.636, 4.016, 9.074], [1.747, 6.093, 9.14], [4.41, 7.582, 9.314], [4.54, 1.467, 9.394], [2.07, 3.028, 9.465], [1.891, 0.101, 9.449], [1.169, 4.538, 9.839], [3.718, 2.958, 10.216], [0.979, 7.306, 10.234], [1.24, 1.616, 10.322], [3.544, 0.151, 10.39], [3.617, 5.878, 11.458], [0.238, 5.872, 12.584], [2.823, 4.527, 12.596], [2.833, 7.229, 12.634], [0.357, 2.992, 12.599], [2.801, 1.541, 12.582], [0.379, 0.108, 12.638], [1.975, 5.865, 13.751], [4.472, 4.418, 13.714], [2.002, 0.116, 13.736], [4.486, 7.316, 13.739], [1.988, 2.989, 13.693], [4.482, 1.556, 13.671], [1.153, 4.424, 14.822], [3.635, 2.989, 14.805], [1.163, 7.304, 14.844], [3.66, 5.862, 14.864], [1.144, 1.558, 14.836], [3.649, 0.122, 14.832], [2.809, 4.422, 17.004], [0.314, 2.996, 17.0], [2.816, 7.318, 17.01], [0.333, 5.868, 17.012], [2.818, 1.56, 17.002], [0.323, 0.118, 17.006], [1.154, 4.433, 19.169], [3.647, 2.998, 19.168], [1.155, 7.312, 19.167], [3.645, 5.873, 19.166], [1.155, 1.558, 19.166], [3.649, 0.118, 19.167], [1.986, 5.873, 20.289], [4.479, 4.436, 20.291], [1.988, 0.119, 20.286], [4.479, 7.312, 20.289], [1.986, 2.997, 20.289], [4.48, 1.559, 20.288], [2.817, 4.436, 21.409], [0.326, 2.998, 21.41], [2.817, 7.312, 21.406], [0.326, 5.874, 21.409], [2.818, 1.56, 21.404], [0.328, 0.119, 21.406], [1.168, 4.439, 23.578], [3.644, 3.003, 23.576], [1.151, 7.316, 23.569], [3.649, 5.867, 23.575], [1.156, 1.555, 23.571], [3.65, 0.124, 23.563]]}}], "notes_on_the_results": {"notes": ["in cell 1 the two interfaces together hold much more O than the semiconductor's formula gives, as the search could add and remove atoms; a real contact with less O to draw on could have another barrier", "in its cell the two crystals have mixed, so the interface isn't abrupt: the barrier there is that of the mixed layer found, and not of the contact's own crystal and face, and the interface energy includes the heat of that reaction, as far as this thin cell and short search let it go", "the search could add or remove atoms at the chemical potentials given, as if from a reservoir, and the interface energy includes what that gained; had the two crystals been their only source, with pure elements left over, the same cells would give 0.12 J/m², or less if those elements reacted in turn"]}, "run_times": ["structure search with the learned potential PET-MAD (165 atoms): 1,441 s on 16 vCPUs (AMD EPYC).", "r²SCAN relaxation in our DFT code (165 atoms): 427 s on 16 vCPUs (Intel Xeon).", "r²SCAN single point in our DFT code (165 atoms): 1,078 s on 16 vCPUs (Intel Xeon)."]}